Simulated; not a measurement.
{"formula": "PbTe2", "space_group": "Pa-3", "property": "surface energy and band edges", "of": {"face": "(1 1 0)", "terminations": ["PbTe2 (out of Pb2Te2), with Te at 1.59 Å beneath it as cut", "Te, with Pb (out of Pb2Te2) at 1.12 Å and Te at 2.25 Å beneath it as cut"]}, "method": {"name": "r²SCAN+rVV10 on a slab, with HSE06 for the band edges that are marked so", "program": "dft", "known_error": "In our tests on ten faces, ionisation energies were on average 0.4 eV off in HSE06 and 0.8 in r²SCAN, and up to 1.1 and 1.7 too low (MgO), and seven faces' affinities 0.3 and 0.4 eV off on average, and up to 0.9 and 1.2; the surface energy is untested."}, "notes": ["The cut isn't flat, but goes round some atoms.", "The cut breaks 9.6 Pb–Te (3.25 Å) bonds per nm², for the two new faces together.", "The slab's two sides differ, so its energy and stress are their means, and any pair of numbers is in the order of the terminations.", "The slab is bare and stoichiometric. A learned potential (PET-OMat) chose its cut and starting positions, from which r²SCAN+rVV10 relaxed it, with its middle held. A reconstruction may have been missed.", "The remaining notes are on the crystal's structure and ground state.", "Without spin–orbit coupling, the gap in r²SCAN+rVV10 of a compound of Pb, Bi or Po can be far wider than the real one, as it is in PbTe and Bi₂Te₃.", "With spin–orbit coupling a gap in r²SCAN+rVV10 is usually too narrow, so it needn't be nearer the real one than the gap without."], "caution": "Some of these results are doubtful; see the notes after them.", "structure": {"cell": {"a": 7.683}, "sites": [["Pb", "4a", 0, 0, 0], ["Te", "8c", 0.3964, 0.3964, 0.3964]], "relaxed_in": "r²SCAN+rVV10", "starting_structure": "a calculated one from the Alexandria database", "slab": {"atoms": 36, "thickness_A": 16.3, "surface_cell": {"a": 7.68, "b": 10.87, "gamma": 90.0}}}, "values": {"mean_surface_energy_J_per_m2": 0.37, "ionisation_energy_eV": [4.25, 4.25], "electron_affinity_eV": [3.9, 3.9], "ionisation_energy_hse06_eV": [4.36, 4.37], "electron_affinity_hse06_eV": [3.7, 3.71], "mean_tensile_surface_stress_averaged_over_directions_N_per_m": 0.2, "outer_atoms_move_out_from_slab_middle_A": [{"Pb": -0.23, "Te": -0.09}, {"Te": -0.56}]}, "ground_state": {"method": "r²SCAN+rVV10", "program": "dft", "energy_above_hull_meV_per_atom": 69, "magnetic_order": "none"}, "notes_on_the_results": {"notes": ["Relaxing moves Te atoms by up to 1.1 Å, so the values are of a face that has rearranged, and may no longer end as it was cut.", "The values leave out spin–orbit coupling, which takes the crystal's gap from 0.35 to 0.00 eV, and can move both band edges. If it inverts the bands, the real face may have states that cross the gap.", "Another cut of this face gives 0.45 J/m², as the mean of its two sides.", "The remaining notes are on the crystal's structure and ground state.", "Another structure of this formula, one built by analogy with a form of PbSe₂, in space group I4/mcm, lies 19 meV per atom below the crystal.", "Spin–orbit coupling takes the ground state's density of states at the Fermi level from 0.00 to 0.04 per eV per atom."]}, "run_times": {"this_property": ["The learned potential PET-OMat, first guess at the structure, which DFT may not use (12 atoms): 9 s on 4 vCPUs (AMD EPYC).", "The learned potential PET-OMat, screening and relaxations of candidate slabs, 3 runs (at most 128 atoms): from 1.8 min (1 face) to 7.1 min (9 faces) on 16 vCPUs (AMD EPYC), summing to 13 min.", "r²SCAN+rVV10 relaxation in a fixed cell, 11 runs (cell with vacuum): from 21 s (24 atoms, 9 k-points, 5 steps) to 4.0 min (36 atoms, 20 k-points, 10 steps) on 16 vCPUs (AMD EPYC), summing to 18 min.", "r²SCAN+rVV10 single point, 21 runs: from 15 s (24 atoms, 6 k-points, cell with vacuum) to 1.8 min (36 atoms, 40 k-points, cell with vacuum) on 16 vCPUs (AMD EPYC), summing to 15 min.", "r²SCAN+rVV10 single point, 4 runs: from 16 s (12 atoms, 80 k-points) to 28 s (24 atoms, 9 k-points, cell with vacuum) on 4 vCPUs (AMD EPYC), summing to 91 s.", "r²SCAN+rVV10 single point with band energies, 4 runs (cell with vacuum): from 65 s (36 atoms, 12 k-points, bands at 14 k-points) to 2.7 min (60 atoms, 9 k-points, bands at 14 k-points) on 16 vCPUs (AMD EPYC), summing to 6.6 min.", "r²SCAN+rVV10 single point with band energies, 2 runs (12 atoms, bands at 1 k-point): 10 s (32 k-points) and 10 s (54 k-points) on 4 vCPUs (AMD EPYC).", "HSE06 single point with band energies (12 atoms, 32 k-points, bands at 2 k-points): 30 s on 16 vCPUs (AMD EPYC).", "HSE06 single point, 4 runs (cell with vacuum): from 1.7 min (24 atoms, 9 k-points) to 2.1 min (24 atoms, 6 k-points) on 16 vCPUs (AMD EPYC), summing to 7.6 min.", "Together these used 17 vCPU-hours.", "These runs were for 6 cuts of its faces together."]}}